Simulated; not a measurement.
{"fragment": "H", "formula": "H", "covered_by": "Si*, 14 in the cell, or 14.4 a nm²", "face": "CsCl-type RuSi(110)", "about": "Part of a network of reactions for the thermal atomic layer deposition of RuSi on itself. The slab was cut from the crystal at rev-vdW-DF2's lattice (a = 2.931 Å), and is 6.3 Å thick, with its lowest 50% of atoms held and Ru and Si outermost. In rev-vdW-DF2 it had the lowest surface energy of 8 endings of 5 low-index faces that aren't polar, each in its smallest cell, at chemical potentials midway between those of the film's equilibria with its two neighbouring solids. In rev-vdW-DF2's tests of this slab with Cl, CO and an adatom, a finer k-mesh than the energies' moved an energy of adsorption by up to 0.03 eV (1.5%), a wider cell (where the site was the same) by 0.02 eV (1.1%), and more held layers by 0.04 eV (2.2%), where the percentages are of those energies' mean size. The film is taken to be this form of the crystal, though it may grow in another, or be amorphous.", "method": "Plane-wave PAW DFT in our DFT code. rev-vdW-DF2 made the structures and vibrations, from starts that learned potentials proposed, and r²SCAN+rVV10, optB88-vdW and RPBE are single points on those structures. optB88-vdW is close kin to rev-vdW-DF2, so their agreement shows little. RPBE has no dispersion, so it binds large fragments too weakly, to the slab and to each other. A star marks what is adsorbed. Energies are electronic, with no zero-point energy unless they say so. PET-MAD ran with D3 dispersion. The slab is Ru32Si32, with its lowest 32 atoms held, in a cell of 0.97 nm² by 25 Å, with a dipole correction. Its k-mesh is 2×2 shifted for structures and 3×3 for energies, which are extrapolated from a Gaussian smearing of 0.2 eV. Each energy had a search for lower electronic states. rev-vdW-DF2's also tested for a magnet, and the other methods have spin only where it found one. In a bond or a structure the slab's atoms are marked (s) and the layer's (l), and z is from the slab's highest atom under the layer alone. Atoms count as bonded within 1.22 times the sum of their covalent radii plus 0.1 Å, and hollows of different stacking aren't told apart. Wavenumbers are with the slab held still, so by the reduced mass the stretch of a bond to one of its atoms is too low, by up to about half where that atom is much the lighter. The layer is held still too, so the stretch of a heavy atom's bond to one of its light atoms can be several times too low. The layer serves as the surface. Its atoms stay near their places in the lowest arrangement found in which all touch the slab, and none of the slab's moves by over about 1.8 Å. Each energy is taken against that layer alone. Whatever the equation names is added to the whole layer. Whether such a layer would form, or last at a process's temperature, isn't tested here.", "the_layer_alone_in_rev-vdW-DF2": {"copies_by_their_bonds": {"Si to 1 Ru and 1 Si": 10, "Si to 2 Ru and 1 Si": 4}, "contacts_of_bonding_length_between_copies": {"Si–Si": 22}}, "known_errors": ["Against 9 binding energies of H, O and small molecules on Ru, Rh and Ir, derived from measurements, the mean absolute error was 0.33 eV (29% of the mean size) in rev-vdW-DF2, 0.49 (43%) in r²SCAN+rVV10, 0.33 (29%) in optB88-vdW and 0.29 (25%) in RPBE. In rev-vdW-DF2, all of them were too strong. RPBE's error is mostly that of NH₃ and two alkanes, which it binds too weakly or not at all. In rev-vdW-DF2, 7 differences between them of over 0.2 eV (0.61 on average) were 25% off, and 100% had the right sign. So rev-vdW-DF2 missed our pass mark (0.2 eV and 25%, with differences under 50% off and 85% right in sign). Trends between faces are barely tested. No measured case had a halogen, a precursor or a large ligand, or was on Mo or a compound.", "That check is of clean faces. Among spectators only two values were checked, water's binding among O on Ru and CO's barrier to burning among O on Rh (with 0.44 of a layer, against the measured 0.5), and the mean absolute error was 0.18 eV (20% of the mean size) in rev-vdW-DF2, 0.33 (37%) in r²SCAN+rVV10, 0.18 (21%) in optB88-vdW and 0.27 (30%) in RPBE. These are too few for a pass.", "A lower arrangement may exist. A fragment that is no step's reactant has seldom had such a start.", "Of 161 random states and tops on covered faces, a search twice as long from another seed found one lower by over 0.1 eV for 29 (18%), by 1.12 eV at most, and only a higher one for 25. It found one for 1 of the 2 that had none.", "In 14 random cases with no spin in the narrower cells, VASP's r²SCAN+rVV10 gave the saddles' heights over their two ends within 0.008 eV of this program's on average (1.0% of their mean size), and 0.04 eV at worst."], "search": "The learned potential PET-MAD relaxed 32 starts. Another learned potential relaxed the lowest again, with more starts. DFT relaxed 5 of the proposed structures.", "reaction": "0.5 H2(g) → H*", "its_energy_eV": {"covered": {"rev-vdW-DF2": -0.24, "r²SCAN+rVV10": -0.23, "optB88-vdW": -0.32, "RPBE": -0.2, "range": "0.12 eV, 48% of their mean size (0.09 eV without RPBE)", "signs": "agree"}, "clean": {"rev-vdW-DF2": -0.22, "r²SCAN+rVV10": -0.28, "optB88-vdW": -0.19, "RPBE": -0.09}}, "rise_from_the_clean_face_eV": {"rev-vdW-DF2": -0.02, "r²SCAN+rVV10": 0.05, "optB88-vdW": -0.13, "RPBE": -0.1, "range": "0.18 eV, of values near zero (0.18 eV without RPBE)", "signs": "differ"}, "in_rev-vdW-DF2": {"bonded": "H to 1 Si", "bonded_on_the_clean_face": "H to 1 Ru", "bonds_to_the_slab_Å": {"H1–Si(l)": [1.51]}, "bader_charge_e": -0.63, "work_function_eV": {"the_layer_alone": 4.31, "with_it": 4.44}, "wavenumbers_cm-1": "499 616 2023", "structure_Å": "H1 0.00 0.00 4.53; Si(l) 0.18 -0.03 3.03"}, "doubts": ["Some of these results are doubtful; see the notes after them."], "notes_on_the_results": {"doubts": ["H* moves distant atoms of the slab or the layer by up to 1.03 Å, so its energy may include a change of the face itself."]}, "run_times": ["a search for a fragment's layers with the learned potential PET-MAD (84 atoms): 1,604 s on 16 vCPUs (AMD EPYC).", "anneals by molecular dynamics, and relaxations with a learned potential, and not DFT (78 atoms): 102 s on one shared H100.", "relaxations with a learned potential, and not DFT, 2 runs (78 to 79 atoms): 2 to 6 s each on one shared H100.", "rev-vdW-DF2 relaxation of a slab in our DFT code, 10 runs (78 to 79 atoms): 45 to 146 s each on 16 vCPUs (AMD EPYC, Intel Xeon).", "rev-vdW-DF2 single point on a slab in our DFT code, with a search for lower electronic states, 4 runs (78 to 79 atoms): 32 to 235 s each on 16 vCPUs (AMD EPYC, Intel Xeon).", "a search for a fragment's poses with the learned potential PET-MAD (79 atoms): 95 s on 16 vCPUs (AMD EPYC).", "r²SCAN+rVV10 single point on a slab in our DFT code, with a search for lower electronic states, 2 runs (78 to 79 atoms): 86 to 114 s each on 16 vCPUs (AMD EPYC).", "optB88-vdW single point on a slab in our DFT code, with a search for lower electronic states, 2 runs (78 to 79 atoms): 37 to 96 s each on 16 vCPUs (AMD EPYC, Intel Xeon).", "RPBE single point on a slab in our DFT code, with a search for lower electronic states, 2 runs (78 to 79 atoms): 26 to 27 s each on 16 vCPUs (AMD EPYC).", "rev-vdW-DF2 force constants of an adsorbate by finite differences in our DFT code (79 atoms): 129 s on 16 vCPUs (Intel Xeon)."]}